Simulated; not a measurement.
{"formula": "KVHSe2O7", "space_group": "P2_1/m", "property": "electric field gradients and quadrupole couplings", "method": {"name": "r²SCAN+U (U = 1 eV on V)", "program": "dft", "known_error": "In our tests on 74 crystals, none a known magnet or with a U, 83 quadrupole couplings lay typically 10% from the measured ones, but small ones can be far off, and in four salts with nearly degenerate d orbitals Fe's Mössbauer splittings were mostly 1.6 to 3 times too large."}, "notes": ["The gradients are for atoms at rest. Vzz is the tensor's principal value of largest size. A coupling is the size of eQVzz/h, for the isotope's tabulated quadrupole moment Q (Stone, IAEA, INDC(NDS)-0833, 2021). A site's number counts its element's sites in the structure's order.", "The gradients are those of the magnetic state, whose order, uneven filling of the orbitals or slight distortion can give a site a gradient or an asymmetry that the structure's symmetry forbids. Where it makes a site's atoms differ, the largest is given. An NQR line leaves out the hyperfine field of that order, which would split it.", "Our tests had no ²H. Where water or a CH₃, NH₃ or NH₄ group turns, a measured coupling is an average, and can be far smaller.", "The remaining notes are on the crystal's structure and ground state.", "r²SCAN+U can choose the wrong magnetic order, or give one to a crystal that really has none.", "A U can give moments to a compound with one d electron that really has none, as it does the metal SrVO₃, and VO₂, whose ions really pair."], "caution": "The crystal's structure or ground state is in some doubt; see the notes after the results.", "structure": {"cell": {"a": 4.08, "b": 10.468, "c": 7.846, "beta": 96.7}, "sites": [["K", "2e", 0.4018, 0.25, 0.9445], ["V", "2e", 0.5538, 0.25, 0.4425], ["H", "2a", 0, 0, 0], ["Se", "4f", 0.2058, 0.5109, 0.3098], ["O", "2e", 0.9527, 0.25, 0.4527], ["O", "4f", 0.114, 0.5739, 0.1082], ["O", "4f", 0.4274, 0.1205, 0.2606], ["O", "4f", 0.4879, 0.1169, 0.6193]], "relaxed_in": "r²SCAN+U (U = 1 eV on V)", "starting_structure": "a calculated one from the Materials Project"}, "values": {"sites": {"K": {"Vzz_1e21_V_per_m2": 1.07, "asymmetry": 0.39, "isotope": "39K", "quadrupole_coupling_size_MHz": 1.56, "highest_NQR_line_MHz": 0.801}, "V": {"Vzz_1e21_V_per_m2": 7.9, "asymmetry": 0.01, "Vzz_axis": "along a (towards a neighbouring O)", "isotope": "51V", "quadrupole_coupling_size_MHz": 9.94, "highest_NQR_line_MHz": 2.13}, "H": {"Vzz_1e21_V_per_m2": 0.52, "asymmetry": 0.71, "isotope": "2H", "quadrupole_coupling_size_MHz": 0.036, "highest_NQR_line_MHz": 0.033}, "Se": {"Vzz_1e21_V_per_m2": -34.9, "asymmetry": 0.02}, "O1": {"Vzz_1e21_V_per_m2": -0.72, "asymmetry": 0.43, "isotope": "17O", "quadrupole_coupling_size_MHz": 0.443, "highest_NQR_line_MHz": 0.129}, "O2": {"Vzz_1e21_V_per_m2": 13.9, "asymmetry": 0.55, "isotope": "17O", "quadrupole_coupling_size_MHz": 8.61, "highest_NQR_line_MHz": 2.46}, "O3": {"Vzz_1e21_V_per_m2": 13.4, "asymmetry": 0.24, "isotope": "17O", "quadrupole_coupling_size_MHz": 8.27, "highest_NQR_line_MHz": 2.45}, "O4": {"Vzz_1e21_V_per_m2": 13.6, "asymmetry": 0.31, "isotope": "17O", "quadrupole_coupling_size_MHz": 8.44, "highest_NQR_line_MHz": 2.49}}}, "ground_state": {"method": "r²SCAN+U", "program": "dft", "energy_above_hull_meV_per_atom": 0, "magnetic_order": "antiferromagnetic"}, "notes_on_the_results": {"notes": ["By Löwdin's projections, V's d orbitals hold 3.22 electrons, and dxy + dx²−y² − (dxz + dyz)/2 − dz² is +0.37, with z along the axis of Vzz. These counts move charge from anions to cations, so they compare only between sites with like neighbours, and to about 0.03 electron. A positive imbalance makes Vzz more positive, but uneven p orbitals, which aren't counted, often outweigh it.", "The remaining notes are on the crystal's structure and ground state.", "The electrons with a U may settle in several states, and this is the lowest that a search found in this cell."]}, "run_times": {"this_property": ["r²SCAN+U single point with electric field gradients (24 atoms, 120 k-points, spin-polarised): 78 s on 16 vCPUs (AMD EPYC).", "r²SCAN+U single point (24 atoms, 120 k-points, spin-polarised): 71 s on 16 vCPUs (AMD EPYC).", "Together these used 40 vCPU-minutes."]}}